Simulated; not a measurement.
{"formula": "La3PTe2", "space_group": "P-3m1", "property": "Bader charges", "method": {"name": "r²SCAN+rVV10, with Bader's analysis of the density", "program": "our DFT code", "known_error": "In our tests on over 100 crystals, our DFT code's and VASP's mean charges of an element differed by 0.01 e in the median, and by about 0.3 e at most, in perchlorates, where our DFT code's match a calculation with all the electrons."}, "notes": ["A Bader charge is not an oxidation state: in a salt it's usually smaller, and in an alloy it also counts how the atoms share the space.", "Our own script averages the atoms' charges, and gives any maximum of the density on a bond between two like atoms of a non-metal or metalloid to those atoms.", "Electrons between the atoms, as in an electride, count as an atom's unless the density has a maximum there.", "The values leave out spin–orbit coupling."], "values": {"mean_charges_e": {"La": 1.56, "P": -1.88, "Te": -1.4}, "mean_basin_volumes_Å3": {"La": 23.9, "P": 33.4, "Te": 42.1}}, "structure": {"cell": {"a": 4.425, "c": 11.163}, "sites": [["La", "1a", 0, 0, 0], ["La", "2d", "1/3", "2/3", 0.3596], ["P", "1b", 0, 0, 0.5], ["Te", "2d", "1/3", "2/3", 0.8252]], "relaxed_in": "r²SCAN+rVV10", "starting_structure": "a calculated one from the Open Quantum Materials Database"}, "ground_state": {"method": "r²SCAN+rVV10", "program": "our DFT code", "energy_above_hull_meV_per_atom": 11, "magnetic_order": "none"}, "notes_on_the_results": {"notes": ["The remaining notes are on the crystal's structure and ground state.", "Another structure of this formula, one from Alexandria in space group C2/m, lies 10 meV per atom below the crystal."]}, "run_times": {"this_property": ["Our DFT code, r²SCAN+rVV10 single point with Bader charges (6 atoms, 605 k-points): 26 s on 4 vCPUs (AMD EPYC)."]}}